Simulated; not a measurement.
{"step": "Rh(CH2CHCH2)* → Rh* + CH2CHCH2*", "face": "Rh(100)", "about": "Part of a network of reactions for the thermal atomic layer deposition of Rh on itself. The slab was cut from the crystal at rev-vdW-DF2's lattice (a = 3.811 Å), and is 7.6 Å thick, with its lowest 60% of atoms held. In rev-vdW-DF2 its surface energy is 14% above that of the lowest face that was tried, (111). In rev-vdW-DF2's tests of this slab with Cl, CO and an adatom, a finer k-mesh than the energies' moved an energy of adsorption by up to 0.01 eV (0.6%), a wider cell (where the site was the same) by 0.007 eV (0.4%), and more held layers by 0.02 eV (1.1%), where the percentages are of those energies' mean size.", "method": "Plane-wave PAW DFT in our DFT code. rev-vdW-DF2 made the structures and vibrations, from starts that learned potentials proposed, and r²SCAN+rVV10, optB88-vdW and RPBE are single points on those structures. optB88-vdW is close kin to rev-vdW-DF2, so their agreement shows little, and RPBE has no dispersion, so it binds large fragments too weakly. A star marks what is adsorbed. Each fragment is alone in its cell on a clean face, where a film that grows is crowded and rough. Energies are electronic, with no zero-point energy unless they say so. The slab is Rh80, with its lowest 48 atoms held, in a cell of 1.16 nm² by 25 Å, with a dipole correction. Its k-mesh is 2×2 shifted for structures and 3×3 for energies, which are extrapolated from a Gaussian smearing of 0.2 eV. Each energy had a search for lower electronic states. rev-vdW-DF2's also tested for a magnet, and the other methods have spin only where it found one. Wavenumbers are with the slab held still, so by the reduced mass the stretch of a bond to one of its atoms is too low, by up to about half where that atom is much the lighter. Reactants and products are each at their lowest found, and apart, from runs that aren't among those timed here. Atoms count as bonded within 1.22 times the sum of their covalent radii plus 0.1 Å, and hollows of different stacking aren't told apart.", "search": "The learned potential PET-MAD began 32 scans, and refined the lowest, which it also tried at 24 other places. Another learned potential climbed from 32 copies of the lowest tops. DFT tried 3 of the lowest paths, and a lower one may exist. Moves between sites and conformers are taken to be faster than the step. One calculator jumped between all these structures, which is the likely cause of any warning on its trajectory's energy.", "known_errors": ["Against 15 barriers of small molecules on Ru, Rh, Ir and NiAl, derived from measurements (three are those of functionals that match molecular beams, one of them RPBE), the mean absolute error was 0.41 eV (46% of the mean size) in rev-vdW-DF2, 0.50 (55%) in r²SCAN+rVV10, 0.35 (39%) in optB88-vdW and 0.16 (18%) in RPBE. On average rev-vdW-DF2 put the 7 from the gas 0.56 eV (77%) too low, the 5 splittings on the surface 0.29 eV (31%) too low and the 3 recombinations 0.28 eV (22%) too high. In rev-vdW-DF2, 29 differences between them of over 0.2 eV (0.87 on average) were 58% off, and 86% had the right sign. So rev-vdW-DF2 missed our pass mark (0.2 eV and 25%, with differences under 50% off and 85% right in sign). RPBE met it. Trends between faces are barely tested. No measured case had a halogen, a precursor or a large ligand, or was on Mo or a silicide.", "In all 26 whole reactions that were checked against tabulated enthalpies (of metal halides, carbonyls and RuO₄), all four methods put the way from the gaseous precursor to the film too far uphill, by a mean 1.6 to 1.9 eV a molecule (47% to 57% of the mean size). Their spread doesn't show this error, and how it's shared among the steps is unknown.", "A random 162 steps were searched again on PET-MAD alone, about three times as hard and from another seed. In rev-vdW-DF2 its top was over 0.1 eV lower (about 14% of a typical barrier) in 24, and that much higher in 11. Only 10 of the lower ones were converged saddles that lead to the products, and those were at most 0.5 eV lower.", "As a test of the program alone, VASP made r²SCAN+rVV10 single points on the same structures for 1099 steps of smaller fragments without spin. Its barriers differed from our DFT code's by a mean 0.004 eV (0.6% of their mean size), and by at most 0.03."], "outcome": "The top is a saddle that was converged on DFT's forces, with a negative curvature along its mode. DFT relaxations from its two sides gave the structures before and after it. Those could stop at 0.05 eV/Å, so either may be a shelf and no true minimum. The Rh–C distance is already 2.61 Å in the minimum before this saddle, which is past what counts as a bond. ", "top_above_the_reactants_eV": {"rev-vdW-DF2": 0.22, "r²SCAN+rVV10": 0.18, "optB88-vdW": 0.24, "RPBE": 0.35, "range": "0.17 eV, 69% of their mean size (0.06 eV without RPBE)"}, "reaction_energy_eV": {"rev-vdW-DF2": -0.09, "r²SCAN+rVV10": -0.12, "optB88-vdW": -0.08, "RPBE": -0.03, "range": "0.09 eV, of values near zero (0.04 eV without RPBE)", "signs": "too near zero to tell"}, "rates": {"about": "By transition-state theory, at kT/h over the highest in free energy of the top and the two sides, with no tunnelling, diffusion or count of equivalent paths. Where two fragments meet, a constant is per site, and is to be multiplied by both coverages. The adsorbate's atoms vibrate harmonically on a rigid slab, with imaginary modes and those under 50 cm⁻¹ raised to that, which understates the entropy of what is loosely bound.", "°C": [200, 300, 400], "forward": {"rev-vdW-DF2_zero_point_change_to_the_top_eV": -0.03, "rev-vdW-DF2_prefactor_over_the_top_at_300_°C_per_s": "4.3e+12", "log10_rate_constant_per_s": {"rev-vdW-DF2": [10.6, 11.0, 11.3], "r²SCAN+rVV10": [11.0, 11.3, 11.5], "optB88-vdW": [10.4, 10.8, 11.1], "RPBE": [9.2, 9.8, 10.2], "range": [1.8, 1.5, 1.3], "range_without_RPBE": [0.6, 0.5, 0.4]}}, "backward": {"rev-vdW-DF2_zero_point_change_to_the_top_eV": -0.03, "rev-vdW-DF2_prefactor_over_the_top_at_300_°C_per_s": "2.6e+12", "log10_rate_constant_per_s": {"rev-vdW-DF2": [9.4, 10.0, 10.3], "r²SCAN+rVV10": [9.5, 10.0, 10.4], "optB88-vdW": [9.3, 9.9, 10.3], "RPBE": [8.7, 9.4, 9.8], "range": [0.8, 0.6, 0.6], "range_without_RPBE": [0.2, 0.1, 0.1]}}}, "in_rev-vdW-DF2": {"apart": {"Rh(CH2CHCH2)*": "Rh to 4 Rh; C to 1 Rh (×2)", "Rh*": "Rh to 4 Rh", "CH2CHCH2*": "C to 1 Rh (×2); C to 2 Rh"}, "along_the_path": {"before": {"eV_against_the_top_on_the_structures_mesh": -0.15, "parting_Rh1–C2_Å": 2.61, "bonded": "Rh to 4 Rh; C to 1 Rh (×2); C to 2 Rh; H to 1 Rh"}, "top": {"eV_against_the_top_on_the_structures_mesh": 0.0, "parting_Rh1–C2_Å": 3.46, "bonded": "Rh to 4 Rh; C to 2 Rh; C to 1 Rh (×2)"}, "after": {"eV_against_the_top_on_the_structures_mesh": -0.14, "parting_Rh1–C2_Å": 3.9, "bonded": "Rh to 4 Rh; C to 1 Rh (×3)"}}, "at_the_top": {"bonds_to_the_slab_Å": {"Rh1–Rh(s)": [2.47, 2.53, 2.54, 2.58], "C2–Rh(s)": [2.25, 2.38], "C5–Rh(s)": [2.17], "C7–Rh(s)": [2.1]}, "own_bonds_Å": {"C2–H3": 1.09, "C2–H4": 1.12, "C2–C5": 1.44, "C5–H6": 1.11, "C5–C7": 1.46, "C7–H8": 1.1, "C7–H9": 1.1}, "bader_charge_e": -0.21, "bader_charges_e": {"Rh1": -0.02, "C2": -0.17, "H3": 0.05, "H4": 0.04, "C5": -0.07, "H6": 0.02, "C7": -0.11, "H8": 0.03, "H9": 0.04}, "work_function_eV": {"clean": 5.37, "with_it": 4.69}, "d_band_centre_of_the_bonded_atoms_when_clean_eV": -1.69, "largest_move_of_a_slab_atom_Å": 0.22, "wavenumbers_cm-1": "99i 69 108 125 130 175 276 359 410 455 591 666 796 878 913 952 962 1131 1151 1315 1365 1387 2744 2856 2905 3016 3064", "structure_Å": "Rh1 0.00 0.00 1.69; C2 -3.06 1.58 2.00; H3 -3.10 0.60 2.47; H4 -4.00 2.18 2.10; C5 -1.85 2.34 2.17; H6 -1.04 1.87 2.77; C7 -1.81 3.80 2.09; H8 -2.77 4.30 2.32; H9 -0.96 4.27 2.60; Rh(s) -1.46 -1.27 0.05; Rh(s) -1.50 1.49 0.20; Rh(s) 1.29 -1.31 0.03; Rh(s) 1.26 1.45 0.04; Rh(s) -4.19 1.42 0.05; Rh(s) -1.46 4.16 0.05"}}, "run_times": ["a search for a fragment's poses with the learned potential PET-MAD (89 atoms): 625 s on 16 vCPUs (Intel Xeon).", "a search for a step's saddles with the learned potential PET-MAD (89 atoms): 1,836 s on 16 vCPUs (AMD EPYC).", "rev-vdW-DF2 search for a saddle and its ends in our DFT code, with the learned potential PET-MAD choosing the steps, 3 runs (89 atoms): 492 to 1,983 s each on 16 vCPUs (AMD EPYC, Intel Xeon).", "rev-vdW-DF2 relaxation of a slab in our DFT code (80 atoms): 67 s on 16 vCPUs (Intel Xeon).", "rev-vdW-DF2 single point on a slab in our DFT code, with a search for lower electronic states, 3 runs (80 to 89 atoms): 36 to 509 s each on 16 vCPUs (AMD EPYC).", "r²SCAN+rVV10 single point on a slab in our DFT code, with a search for lower electronic states, 2 runs (80 to 89 atoms): 157 to 512 s each on 16 vCPUs (AMD EPYC, Intel Xeon).", "optB88-vdW single point on a slab in our DFT code, with a search for lower electronic states, 2 runs (80 to 89 atoms): 72 to 129 s each on 16 vCPUs (AMD EPYC, Intel Xeon).", "RPBE single point on a slab in our DFT code, with a search for lower electronic states, 2 runs (80 to 89 atoms): 77 to 153 s each on 16 vCPUs (Intel Xeon).", "searches for saddles and their ends with a learned potential, and not DFT (89 atoms): 21 s on one shared H100.", "rev-vdW-DF2 force constants of an adsorbate by finite differences in our DFT code, 2 runs (89 atoms): 1,143 to 1,318 s each on 16 vCPUs (Intel Xeon)."]}